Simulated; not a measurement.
{"fragment": "W(CH3NCH2)", "formula": "WC2H5N", "face": "tetragonal WSi₂(112)", "about": "Part of a network of reactions for the thermal atomic layer deposition of WSi2 on itself. The slab was cut from the crystal at rev-vdW-DF2's lattice (a = 3.226, c = 7.858 Å), and is 8.4 Å thick, with its lowest 57% of atoms held and Si outermost. In rev-vdW-DF2 it had the lowest surface energy of 19 endings of 9 low-index faces that aren't polar, each in its smallest cell, at chemical potentials midway between those of the film's equilibria with its two neighbouring solids. In rev-vdW-DF2's tests of this slab with Cl, CO and an adatom, a finer k-mesh than the energies' moved an energy of adsorption by up to 0.005 eV (0.3%), a wider cell (where the site was the same) by 0.04 eV (2.4%), and more held layers by 0.09 eV (5.5%), where the percentages are of those energies' mean size. Its outer atoms shift off their symmetric places, in patterns that lie within 0.02 eV a cell of one another. The film is taken to be this form of the crystal, though it may grow in another, or be amorphous.", "method": "Plane-wave PAW DFT. rev-vdW-DF2 made the structures and vibrations, from starts that learned potentials proposed, and r²SCAN+rVV10, optB88-vdW and RPBE are single points on those structures. optB88-vdW is close kin to rev-vdW-DF2, so their agreement shows little, and RPBE has no dispersion, so it binds large fragments too weakly. A star marks what is adsorbed. Each fragment is alone in its cell on a clean face, where a film that grows is crowded and rough. Energies are electronic, with no zero-point energy unless they say so. The slab is W24Si60, with its lowest 48 atoms held, in a cell of 1.24 nm² by 25 Å, with a dipole correction. Its k-mesh is 2×2 shifted for structures and 3×3 for energies, which are extrapolated from a Gaussian smearing of 0.2 eV. Each energy had a search for lower electronic states. rev-vdW-DF2's also tested for a magnet, and the other methods have spin only where it found one. Free molecules and solids were relaxed in rev-vdW-DF2 too, in cells and meshes of their own, and each method has one cutoff for them and the slab. Atoms count as bonded within 1.22 times the sum of their covalent radii plus 0.1 Å, and hollows of different stacking aren't told apart. Wavenumbers are with the slab held still, so by the reduced mass the stretch of a bond to one of its atoms is too low, by up to about half where that atom is much the lighter.", "search": "The learned potential PET-MAD relaxed 112 starts, which were made by docking it at random sites. It then tried 64 changes to the lowest. Another learned potential relaxed 144 more starts. DFT relaxed 5 of the proposed structures.", "known_errors": ["Against 9 binding energies of H, O and small molecules on Ru, Rh and Ir, derived from measurements, the mean absolute error was 0.33 eV (29% of the mean size) in rev-vdW-DF2, 0.49 (43%) in r²SCAN+rVV10, 0.33 (29%) in optB88-vdW and 0.29 (25%) in RPBE. In rev-vdW-DF2, all of them were too strong. RPBE's error is mostly that of NH₃ and two alkanes, which it binds too weakly or not at all. In rev-vdW-DF2, 7 differences between them of over 0.2 eV (0.61 on average) were 25% off, and 100% had the right sign. So rev-vdW-DF2 missed our pass mark (0.2 eV and 25%, with differences under 50% off and 85% right in sign). Trends between faces are barely tested. No measured case had a halogen, a precursor or a large ligand, or was on Mo or a compound.", "In all 26 whole reactions that were checked against tabulated enthalpies (of metal halides, carbonyls and RuO₄), all four methods put the way from the gaseous precursor to the film too far uphill, by a mean 1.6 to 1.9 eV a molecule (47% to 57% of the mean size). Their spread doesn't show this error, and how it's shared among the steps is unknown.", "A random 75 early fragments were searched again, about three times as hard and from another seed. In rev-vdW-DF2 that found a state over 0.1 eV lower (3% of a mean formation energy) in 6 of them, by at most 0.8 eV. The larger ones among them had had about 50 to 65 starts on PET-MAD, where later ones have 112."], "formation_energy_eV": {"reaction": "W(solid) + 2 CH4(g) + NH3(g) → W(CH3NCH2)* + 3 H2(g)", "rev-vdW-DF2": 1.83, "r²SCAN+rVV10": 2.04, "optB88-vdW": 1.77, "RPBE": 2.52, "range": "0.75 eV, 37% of their mean size (0.27 eV without RPBE)", "signs": "agree"}, "in_rev-vdW-DF2": {"bonded": "W to 5 Si and 2 W; C to 1 Si", "bonds_to_the_slab_Å": {"W1–Si(s)": [2.48, 2.51, 2.51, 2.57, 2.62], "W1–W(s)": [3.11, 3.19], "C2–Si(s)": [1.93]}, "own_bonds_Å": {"C2–H3": 1.11, "C2–H4": 1.11, "W1–N5": 1.97, "C2–N5": 1.46, "N5–C6": 1.45, "C6–H7": 1.1, "C6–H8": 1.1, "C6–H9": 1.1}, "bader_charge_e": -0.44, "bader_charges_e": {"W1": 0.53, "C2": -0.29, "H3": 0.01, "H4": 0.01, "N5": -1.08, "C6": 0.34, "H7": 0.01, "H8": 0.01, "H9": 0.0}, "work_function_eV": {"clean": 4.63, "with_it": 4.05}, "d_band_centre_of_the_bonded_atoms_when_clean_eV": -0.31, "largest_move_of_a_slab_atom_Å": 0.29, "poses_and_their_eV_above_it_on_the_structures_mesh": [["W to 5 Si and 2 W; C to 1 Si", 0.0], ["W to 5 Si and 2 W; N to 1 Si", 0.07], ["W to 5 Si and 2 W", 0.27]], "structure_Å": "W1 0.00 0.00 0.66; C2 0.88 -2.38 2.11; H3 0.18 -3.09 2.59; H4 1.90 -2.56 2.52; N5 0.48 -0.98 2.30; C6 0.59 -0.45 3.64; H7 -0.05 -1.01 4.34; H8 1.64 -0.52 4.00; H9 0.29 0.61 3.66; Si(s) 0.03 -0.07 -1.85; W(s) 2.46 -0.84 -1.19; W(s) -0.75 2.38 -1.20; Si(s) 1.62 1.58 -0.35; Si(s) -1.55 -1.67 -0.52; Si(s) 0.87 -2.42 0.17; Si(s) -2.32 0.75 0.05"}, "run_times": ["a search for a fragment's poses with the learned potential PET-MAD (93 atoms): 613 s on 16 vCPUs (Intel Xeon).", "relaxations with a learned potential, and not DFT (93 atoms): 23 s on one shared H100.", "rev-vdW-DF2 relaxation of a slab, 6 runs (84 to 93 atoms): 26 to 530 s each on 16 vCPUs (AMD EPYC, Intel Xeon).", "rev-vdW-DF2 single point on a slab, with a search for lower electronic states, 4 runs (84 to 93 atoms): 16 to 827 s each on 16 vCPUs (AMD EPYC, Intel Xeon).", "r²SCAN+rVV10 single point on a slab, with a search for lower electronic states, 2 runs (84 to 93 atoms): 82 to 103 s each on 16 vCPUs (AMD EPYC).", "optB88-vdW single point on a slab, with a search for lower electronic states, 2 runs (84 to 93 atoms): 29 to 63 s each on 16 vCPUs (AMD EPYC).", "RPBE single point on a slab, with a search for lower electronic states, 2 runs (84 to 93 atoms): 19 to 97 s each on 16 vCPUs (AMD EPYC, Intel Xeon).", "rev-vdW-DF2 force constants of an adsorbate by finite differences in the DFT code, 2 runs (93 atoms): 376 to 619 s each on 16 vCPUs (AMD EPYC, Intel Xeon)."]}